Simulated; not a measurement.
{"formula": "Hf4In2CP", "space_group": "P-3m1", "property": "orbital make-up of the electronic states", "method": {"name": "r²SCAN, with Löwdin's projections of the states", "program": "our DFT code", "known_error": "In our tests on 61 crystals, our DFT code and VASP agreed within 0.05 eV on a centre and 1 point on a share nine times in ten, but another choice of orbitals often changes a share by 10 to 60% of itself, and typically moves a centre by 0.1 eV, or by 0.3 for an early metal's d and 0.7 for a metal's p."}, "notes": ["Our DFT code projects the states on free atoms' orbitals, made orthogonal by Löwdin's method, and our own script averages over energy, so counts and shares are approximate.", "A shell's centre is the mean energy of the middle 80% of its filled states, over all its element's atoms, and its marks are the means around their 10% and 90% points. Its count includes its share of the bonds, so a formally empty shell has one too.", "Energies are from the Fermi level, and states are counted down to −17 eV. A shell may have gaps between its marks, so its centre is a mean and needn't be a level. Weight in a distant band can pull a mark far out, and the centre too.", "Densities of states are of both spins, and are converged to about 5%, except beside narrow peaks and in dips. Those at the Fermi level are averaged over about 0.1 eV, so beside a steep edge they take in its tail.", "The rest of the states lies in shells that aren't named, such as most elements' outer s, or in no orbital, as between the atoms. Most metals' empty p shells aren't projected on, so their neighbours' counts and shares take in part of that weight.", "These states are calculated without spin–orbit coupling, which would split Hf 5d and In 5p."], "values": {"filled_shells": {"Hf 5d": {"electrons_per_atom": 3.0, "centre_eV": -2.71, "lower_mark_eV": null, "upper_mark_eV": -0.5}, "In 5s": {"electrons_per_atom": 1.2, "centre_eV": -5.41, "lower_mark_eV": -7.9, "upper_mark_eV": -2.5}, "In 5p": {"electrons_per_atom": 2.2, "centre_eV": -2.48, "lower_mark_eV": -6.5, "upper_mark_eV": -0.8}, "C 2p": {"electrons_per_atom": 3.3, "centre_eV": -3.49, "lower_mark_eV": -5.1, "upper_mark_eV": -2.4}, "P 3p": {"electrons_per_atom": 3.6, "centre_eV": -4.53, "lower_mark_eV": -6.4, "upper_mark_eV": -2.6}}, "states_at_the_fermi_level_per_eV_per_atom": 0.38, "mean_states_per_eV_per_atom_in_ranges_from_the_fermi_level": {"−1.5 to 0 eV": 0.54, "−0.3 to 0 eV": 0.42, "0 to 0.3 eV": 0.25, "0 to 1.5 eV": 0.39}, "shares_at_the_fermi_level_percent": {"Hf 5d": 79, "In 5p": 11, "In 5s": 2, "C 2p": 1, "P 3p": 1, "the rest": 6}, "states_at_the_fermi_level_per_eV_per_atom_of_its_element": {"Hf 5d": 0.59, "In 5s": 0.023, "In 5p": 0.17, "C 2p": 0.042, "P 3p": 0.037}}, "structure": {"cell": {"a": 3.406, "c": 15.145}, "sites": [["Hf", "2d", "1/3", "2/3", 0.0795], ["Hf", "2d", "1/3", "2/3", 0.3997], ["In", "2d", "1/3", "2/3", 0.7601], ["C", "1a", 0, 0, 0], ["P", "1b", 0, 0, 0.5]], "relaxed_in": "r²SCAN", "starting_structure": "a calculated one from the Open Quantum Materials Database"}, "ground_state": {"method": "r²SCAN", "program": "our DFT code", "energy_above_hull_meV_per_atom": 50, "magnetic_order": "none"}, "notes_on_the_results": {"notes": ["Part of Hf 5d lies far down, among the s bands, which pull its lower mark down to −7.7 eV, so that isn't given as a value.", "Within 1.5 eV of the Fermi level the density of states, per eV and atom and averaged over about 0.1 eV, is highest (0.80) at −1.35 eV. It stays above half of that from −2.33 to −0.48 eV, which reaches beyond those 1.5 eV. Within 1.5 eV of the Fermi level it is lowest (0.22) at +0.40 eV."]}, "run_times": {"this_property": ["Our DFT code, r²SCAN single point with density of states (8 atoms, 432 k-points, 2,420-point k-mesh for the density of states): 21 s on 16 vCPUs (AMD EPYC)."]}}